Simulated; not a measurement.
{"formula": "MnSn3Br6Cl2", "space_group": "C2/m", "property": "Mössbauer parameters", "of": {"nucleus": "119Sn"}, "method": {"name": "r²SCAN+rVV10", "program": "dft", "known_error": "In our tests its isomer shifts missed 27 measured ones by 0.12 mm/s on average, and its splittings were typically a quarter off, and too large for tin(II)."}, "notes": ["The parameters are for atoms at rest. Velocities are for the γ ray of 23.87 keV. They are calculated without the U, on the structure and in the magnetic order that r²SCAN+U+rVV10 gave. The splitting has the sign of eQVzz, for the excited level's tabulated quadrupole moment Q of −132 mb (Stone, IAEA, INDC(NDS)-0833, 2021). A site's number counts its element's sites in the structure's order.", "The hyperfine field rests on the calculated magnetic order, leaves out its orbital and dipolar parts, and isn't given as a value. At Sb in Pd₂MnSb it was 15% too large (Phys. Rev. C 13, OSTI 7362589).", "The isomer shift is against CaSnO₃ or SnO₂, from the density at the nucleus by a straight line that is fitted to the measured shifts of 27 sites. How well it ranks similar crystals hasn't been tested.", "Spin–orbit coupling is left out, which can move the gradients at and beside Sn. In our tests it moved some heavy elements' by next to nothing, and Bi's in Bi₂Se₃ by over half.", "The gradients are those of the magnetic state, whose order, uneven filling of the orbitals or slight distortion can give a site a gradient or an asymmetry that the structure's symmetry forbids.", "Where the asymmetry is near 1, the signs and Vzz's axis say little.", "The remaining notes are on the crystal's structure and ground state.", "In our tests on five chlorides and bromides, the gap in r²SCAN with a U was up to 1.5 eV too narrow.", "r²SCAN+U+rVV10 can choose the wrong magnetic order, or give one to a crystal that really has none."], "values": {"sites": {"Sn1": {"isomer_shift_mm_per_s": 4.23, "quadrupole_splitting_mm_per_s": 0.18, "Vzz_1e21_V_per_m2": -1.9, "asymmetry": 0.93, "Vzz_axis": "along b", "contact_hyperfine_field_T": null}, "Sn2": {"isomer_shift_mm_per_s": 4.27, "quadrupole_splitting_mm_per_s": 0.37, "Vzz_1e21_V_per_m2": 3.9, "asymmetry": 0.98, "contact_hyperfine_field_T": null}}, "mean_isomer_shift_mm_per_s": 4.26}, "structure": {"cell": {"a": 14.438, "b": 8.205, "c": 6.354, "beta": 92.74}, "sites": [["Mn", "2a", 0, 0, 0], ["Sn", "2d", 0, 0.5, 0.5], ["Sn", "4e", 0.25, 0.25, 0], ["Br", "4i", 0.1449, 0, 0.7491], ["Br", "8j", 0.0817, 0.2359, 0.2455], ["Cl", "4i", 0.3297, 0, 0.2608]], "relaxed_in": "r²SCAN+U+rVV10 (U = 1.7 eV on Mn)", "starting_structure": "a calculated one from the Alexandria database"}, "ground_state": {"method": "r²SCAN+U+rVV10", "program": "dft", "energy_above_hull_meV_per_atom": 77, "magnetic_order": "antiferromagnetic"}, "notes_on_the_results": {"notes": ["At Sn1 the calculation gives a contact hyperfine field of zero.", "At Sn2 the asymmetry is so near 1 that the quadrupole splitting and Vzz have no sign.", "At Sn2 the calculation gives a contact hyperfine field of zero.", "By Löwdin's projections, Sn1's valence shell holds 1.95 s and 1.38 p electrons, of which the p orbital along the axis of Vzz holds 0.48 electrons, and the two across it 0.45 each on average; Sn2's valence shell holds 1.96 s and 1.41 p electrons, of which the p orbital along the axis of Vzz holds 0.51 electrons, and the two across it 0.45 each on average. These counts move charge from anions to cations, so they compare only between sites with like neighbours, and to about 0.03 electron. In our tests an imbalance of under 0.2 electron followed the gradient poorly. In a few test crystals an s electron was worth about +3.6 mm/s of shift, and a p electron −0.4."]}, "run_times": {"this_property": ["r²SCAN+rVV10 single point, 2 runs (24 atoms, spin-polarised): 19 s (18 k-points) and 21 s (60 k-points) on 16 vCPUs (Intel Xeon).", "r²SCAN+rVV10 single point with electric field gradients (24 atoms, 60 k-points, spin-polarised): 83 s on 16 vCPUs (Intel Xeon).", "r²SCAN+rVV10 single point (24 atoms, 60 k-points, spin-polarised): 69 s on 16 vCPUs (Intel Xeon).", "Together these used 51 vCPU-minutes."]}}